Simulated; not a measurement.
{"what": "The passage of one Mn atom through graphene with no defect, at 4% biaxial tension.", "series": ["Metals through graphene with no defect, at 4% biaxial tension (the metal changes)", "Mn through graphene with no defect, under biaxial tension (the strain changes)"], "method": "Plane-wave PAW DFT in our DFT code, with a smooth cutoff about 480 eV, Gaussian smearing of 0.05 eV, a dipole correction and a search for lower electronic states at each minimum and top. Structures, and every value that names no other method, are from r²SCAN+rVV10 on a shifted 2×2 k-mesh, at its own lattice constant. The values of HSE06+rVV10, rev-vdW-DF2, RPBE are single points at those structures, and not their own minima or saddles. HSE06's rVV10 has our DFT code's own fitted damping. RPBE has no dispersion. Each value under energies includes the change that r²SCAN+rVV10 gave on a shifted 4×4 k-mesh. The periodic cell is neutral, with one guest, and the sheet free-standing, with no substrate, metal film or field. Energies are static, with no zero-point or thermal terms, and with collinear spin and no spin–orbit coupling.", "search": "The learned potential PET-MAD-S 1.6 proposed the structures: it dropped the atom on up to ten spots of each face (or of one, where they're alike) and put it at 16 random places in the sheet, all within 2.3 Å of the cell's middle, and relaxed 7 ways through, of which 1 had its minima relaxed in DFT. The minima and tops given here were then relaxed in r²SCAN+rVV10, with every atom free and the cell fixed, the tops by a climbing elastic band. The atom was also dropped on any of the usual sites that those lacked in r²SCAN+rVV10 itself. The path is the lowest over all those hops, which may be joined through copies by symmetry. Hops that looked far lower than the highest weren't climbed. No path was tried on which the atom stays behind in place of one of the sheet's, so a lower route may exist.", "lab_check": "The barriers are unchecked, as we found no measured one for a metal's passage through a known opening. Against related measurements, mostly on supported sheets or bulk crystals, r²SCAN+rVV10 missed two of our marks. Taking a top under the free atom's energy plus 0.3 eV as passable, it gave 4 of 5 reported outcomes (3 of them inferred with DFT's help), but not the only one that was blocked, Au at bilayer silica. For K on graphene it gave a binding 46% (0.46 eV) stronger, and a height just over 7% lower, than those on graphite, against marks of 25% and 7%. It met our marks on 6 bond lengths in graphene's holes (1.2% off on average; 4 are EXAFS fits of N-doped carbon powders) and on adatoms' sites and magnetism (5 of 6 right, but not Co's site).", "known_errors": "The search can miss a lower path or minimum. A second one, with other random starts and twice the effort, moved 5 of 58 random cases' barriers by over 0.1 eV: one down by 0.4 eV (53%), and four up by 8 to 14%. Another learned potential led DFT to a barrier over 0.1 eV lower in 2 of 27 (by 4 to 5%), and to such a deeper minimum in 1 of 28 (by 7% of its binding). Cells about twice as large moved 10 barriers by 0.05 eV on average (1.5% of their mean, but 45% of the smallest), and their binding energies by up to 7%, though the cases that depend most on the k-mesh weren't among them. In 4 cases VASP, on the same structures, differed by up to 0.02 eV in the barrier (at most 8%) and up to 0.13 eV in the binding energy (29% of that one).", "definitions": "A minimum counts if the guest has pulled none of the sheet's atoms from its place, or else only where no other was found. A landing is the lowest such one that an atom dropped from that side relaxed into, which can lie within the sheet, or at which the proposed paths stopped at over 0.5 Å from the middle on that side, if the way from there has the same top. A barrier is the path's top over that landing, so it leaves out the energy to get away again afterwards. The binding energy is the free atom's and the empty sheet's, less that of the deepest minimum that counts, which needn't lie on the path. A height is over the sheet's middle plane, as that lies about the atom. The solid metal is Mn started in its antiferromagnetic γ form, which in r²SCAN+rVV10 slides to bcc.", "doubts": ["Some of these results are doubtful; see the notes after them."], "empty_sheet": {"cell": "C72", "unstrained_lattice_constant_A": 2.455, "faces_are_alike": true, "widest_straight_channel_radius_to_the_nuclei_A": 1.47, "buckling_A": 0.0, "cell_moment_muB": {"r²SCAN+rVV10": 0.0, "HSE06+rVV10": 0.0, "rev-vdW-DF2": 0.0, "RPBE": 0.0}, "work_function_of_the_upper_face_eV": 4.6}, "free_atom_moment_muB": {"r²SCAN+rVV10": 5.0, "HSE06+rVV10": 5.0, "rev-vdW-DF2": 5.0, "RPBE": 5.0}, "outcome": "In r²SCAN+rVV10 the cell's moment is 5 μB at the upper landing and 3 at the top, so the barrier assumes that the spin changes freely on the way.", "energies": {"barrier_from_above_eV": {"r²SCAN+rVV10": 5.63, "HSE06+rVV10": 5.96, "rev-vdW-DF2": 5.13, "RPBE": 5.85}, "binding_energy_eV": {"r²SCAN+rVV10": 0.74, "HSE06+rVV10": 0.38, "rev-vdW-DF2": 0.46, "RPBE": 0.06}, "top_over_the_free_atom_eV": {"r²SCAN+rVV10": 4.89, "HSE06+rVV10": 5.58, "rev-vdW-DF2": 4.66, "RPBE": 5.79}, "deepest_minimum_over_the_solid_metal_eV": {"r²SCAN+rVV10": 2.72}, "top_over_the_solid_metal_eV": {"r²SCAN+rVV10": 8.35}}, "agreement": {"barrier_from_above": "The 4 functionals span 0.83 eV (15% of r²SCAN+rVV10's value), and agree on the sign.", "binding_energy": "The 4 functionals span 0.68 eV (92% of r²SCAN+rVV10's value), and agree on the sign.", "top_over_the_free_atom": "The 4 functionals span 1.13 eV (23% of r²SCAN+rVV10's value), and agree on the sign."}, "rates": {"about": "log₁₀ of the passages a second of an atom at the upper landing, by Arrhenius's law with an assumed, and not calculated, attempt frequency of 10¹³ per second. It leaves out getting away on the far side, and the atom's leaving by easier ways.", "at_100_C": {"r²SCAN+rVV10": -63.0, "HSE06+rVV10": -67.5, "rev-vdW-DF2": -56.3, "RPBE": -66.0, "spread_in_decades": 11.2}, "at_400_C": {"r²SCAN+rVV10": -29.2, "HSE06+rVV10": -31.6, "rev-vdW-DF2": -25.4, "RPBE": -30.8, "spread_in_decades": 6.2}}, "landing_from_above": {"height_A": 2.02, "nearest_neighbours_A": {"C": [2.51, 2.51, 2.51, 2.52, 2.52, 2.52]}, "guest_hirshfeld_moment_muB": 5.52, "guest_bader_charge_e": 0.68, "largest_move_of_a_sheet_atom_A": 0.02, "cell_moment_muB": {"r²SCAN+rVV10": 5.01, "HSE06+rVV10": 5.01, "rev-vdW-DF2": 5.0, "RPBE": 5.0}, "about_the_moments": "On the finer k-mesh r²SCAN+rVV10 gives the cell 5.82 μB, so these moments, and the splitting of any levels, come partly from the coarser one.", "work_function_of_the_upper_face_eV": 3.94}, "top_of_the_path": {"height_A": -0.0, "nearest_neighbours_A": {"C": [1.86, 1.86, 1.86, 1.86, 1.86, 1.86]}, "guest_hirshfeld_moment_muB": 2.54, "guest_bader_charge_e": 1.13, "sheet_bonds_opened": ["C–C from 1.47 to 2.36 Å", "C–C from 1.47 to 2.36 Å", "C–C from 1.47 to 2.36 Å"], "largest_move_of_a_sheet_atom_A": 0.47, "cell_moment_muB": {"r²SCAN+rVV10": 3.0, "HSE06+rVV10": 3.0, "rev-vdW-DF2": 3.0, "RPBE": 3.0}, "work_function_of_the_upper_face_eV": 4.52, "energy_of_bending_the_sheet_alone_eV": 10.0}, "path": {"about": "From above to below, in r²SCAN+rVV10, without the finer mesh. Energies count from the landing from above, and the images' include the smearing's entropy.", "steps": [{"minimum_eV": 0.0, "height_A": 2.02, "nearest_neighbours_A": {"C": [2.51, 2.51, 2.51, 2.52, 2.52, 2.52]}}, {"hop": "climbed", "top_eV": 5.53, "images_height_A": [2.02, 2.05, 1.09, 0.64, -0.0, -0.65, -1.17, -1.46, -2.02], "images_eV": [0.0, 0.01, 4.14, 5.21, 5.53, 5.21, 3.35, 0.83, 0.0], "images_cell_moment_muB": [5.0, 5.0, 3.0, 3.0, 3.0, 3.0, 3.0, 3.0, 5.0]}, {"minimum_eV": 0.0, "height_A": -2.02, "nearest_neighbours_A": {"C": [2.51, 2.51, 2.51, 2.52, 2.52, 2.52]}}]}, "structures": {"about": "Cartesian positions in Å, from r²SCAN+rVV10, of the guest and of 24 of the sheet's atoms about its way.", "cell": [[15.318, 0.0, 0.0], [-7.659, 13.265, 0.0], [0.0, 0.0, 14.0]], "empty": ["C 0.00 1.47 0.00", "C 1.28 0.74 0.00", "C -1.28 3.68 0.00", "C 0.00 2.95 0.00", "C 2.55 -2.95 0.00", "C 1.28 -0.74 0.00", "C 2.55 -1.47 0.00", "C 2.55 1.47 0.00", "C 3.83 0.74 0.00", "C 1.28 3.68 0.00", "C 2.55 2.95 0.00", "C 3.83 -0.74 0.00", "C -3.83 0.74 0.00", "C -2.55 -2.95 0.00", "C -1.28 -3.68 0.00", "C -3.83 -0.74 0.00", "C -2.55 -1.47 0.00", "C -2.55 1.47 0.00", "C -1.28 0.74 0.00", "C -2.55 2.95 0.00", "C 0.00 -2.95 0.00", "C 1.28 -3.68 0.00", "C -1.28 -0.74 0.00", "C 0.00 -1.47 0.00"], "landing_from_above": ["Mn 0.01 0.00 2.01", "C 0.00 1.49 -0.02", "C 1.29 0.74 -0.02", "C -1.28 3.69 0.00", "C 0.00 2.96 0.00", "C 2.56 -2.95 0.00", "C 1.29 -0.74 -0.02", "C 2.56 -1.48 0.00", "C 2.56 1.48 0.00", "C 3.84 0.74 0.00", "C 1.28 3.69 0.00", "C 2.56 2.95 0.00", "C 3.84 -0.74 0.00", "C -3.84 0.74 -0.01", "C -2.56 -2.95 0.00", "C -1.28 -3.69 0.00", "C -3.84 -0.74 -0.01", "C -2.56 -1.48 0.00", "C -2.56 1.48 -0.01", "C -1.29 0.74 -0.02", "C -2.56 2.95 -0.01", "C 0.00 -2.96 0.00", "C 1.28 -3.69 0.00", "C -1.29 -0.74 -0.02", "C 0.00 -1.49 -0.02"], "top_of_the_path": ["Mn 0.00 0.00 0.00", "C 0.30 1.83 0.00", "C 1.44 1.18 0.00", "C -1.29 3.76 0.00", "C 0.05 3.17 0.00", "C 2.65 -3.09 0.00", "C 1.44 -1.18 0.00", "C 2.72 -1.63 0.00", "C 2.72 1.63 0.00", "C 3.90 0.76 0.00", "C 1.35 3.84 0.00", "C 2.65 3.09 0.00", "C 3.90 -0.76 0.00", "C -4.00 0.75 0.00", "C -2.61 -3.00 0.00", "C -1.29 -3.76 0.00", "C -4.00 -0.75 0.00", "C -2.77 -1.54 0.00", "C -2.77 1.54 0.00", "C -1.74 0.65 0.01", "C -2.61 3.00 0.00", "C 0.05 -3.17 0.00", "C 1.35 -3.84 0.00", "C -1.74 -0.65 0.00", "C 0.30 -1.83 0.00"]}, "notes_on_the_results": {"doubts": ["The finer k-mesh moved r²SCAN+rVV10's binding energy from 0.63 to 0.74 eV, so it probably depends on the cell's size too."]}, "run_times": ["relaxation with r²SCAN+rVV10 in our DFT code (2 atoms): 4 s on 8 vCPUs (AMD EPYC).", "starting structures, relaxed by the learned potential PET-MAD-S 1.6 (72 atoms): 54 s on 4 vCPUs (AMD EPYC).", "r²SCAN+rVV10 relaxations in our DFT code, with searches for lower electronic states, 6 runs (72 to 73 atoms): 68 to 369 s each on 16 vCPUs (AMD EPYC, Intel Xeon).", "a search for resting places and paths, by the learned potential PET-MAD-S 1.6 (73 atoms): 731 s on 8 vCPUs (AMD EPYC).", "r²SCAN+rVV10 climbing elastic band in our DFT code, with a search for lower electronic states at its top (73 atoms): 2,079 s on 16 vCPUs (Intel Xeon).", "single points in our DFT code, with searches for lower electronic states, by r²SCAN+rVV10, rev-vdW-DF2, RPBE, 4 runs (1 to 73 atoms): 38 to 639 s each on 16 vCPUs (AMD EPYC, Intel Xeon).", "HSE06+rVV10 single point in our DFT code, started from r²SCAN+rVV10's, with searches for lower electronic states, 3 runs (72 to 73 atoms): 31 to 34 s each on one H100.", "single points in our DFT code, with searches for lower electronic states, by r²SCAN+rVV10 (72 atoms): 190 s on 16 vCPUs (Intel Xeon).", "HSE06+rVV10 single point in our DFT code, started from r²SCAN+rVV10's, with searches for lower electronic states (1 atoms): 14 s on one H200.", "r²SCAN+rVV10 relaxation of the solid metal in our DFT code (2 atoms): 13 s on 8 vCPUs (AMD EPYC)."]}